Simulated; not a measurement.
{"formula": "Sr3Ca7Pd4", "space_group": "C2/m", "property": "relaxed structure and formation energy", "method": {"name": "r²SCAN", "program": "dft", "known_error": "On alloys and other crystals with few anions or none in our tests, it missed measured formation enthalpies by 0.05 eV per atom and volumes by 1.5% on average. Its competing phases and elements may have used any of our builds. Put on one zero, their energies agreed within 0.13 meV per atom in nine of ten, but about one magnetic run in fifty ended in another state."}, "notes": ["A learned potential took the relaxation's first steps, and DFT finished it. No distortion of lower symmetry was looked for, except any that an order of spins or orbitals brings, so the crystal may be unstable against one.", "The hull is built from a list of measured and predicted phases of these elements, in the same method. Most of those were relaxed by a learned potential and then loosely by DFT, which in a few left the potential's cell as it was.", "In our tests the cohesive energies of 22 transition metals missed by 0.4 eV per atom on average, and a compound carries its elements' errors in proportion.", "The states at the Fermi level are averaged over about 0.1 eV.", "A label such as Sr1 counts that element's sites, in the structure's order.", "The formation energy is relative to fcc Sr (ferromagnetic in r²SCAN, unlike the real metal; the moments lower that metal by about 8 meV per Sr atom), fcc Ca and fcc Pd (ferromagnetic in r²SCAN, unlike the real metal; the moments lower that metal by about 10 meV per Pd atom).", "Our list of phases has no other structure of this formula, so none was compared."], "structure": {"cell": {"a": 18.83, "b": 4.545, "c": 11.978, "beta": 120.73}, "sites": [["Sr", "2a", 0, 0, 0], ["Sr", "4i", 0.3104, 0, 0.2915], ["Ca", "2c", 0, 0, 0.5], ["Ca", "4i", 0.1721, 0, 0.4227], ["Ca", "4i", 0.3178, 0, 0.9736], ["Ca", "4i", 0.4921, 0, 0.7367], ["Pd", "4i", 0.1129, 0, 0.8273], ["Pd", "4i", 0.3229, 0, 0.7229]], "relaxed_in": "r²SCAN", "before_relaxation": {"source": "a calculated one from the Alexandria database", "space_group": "C2/m", "cell": {"a": 18.924, "b": 4.583, "c": 11.952, "beta": 121.5}, "sites": [["Sr", "2a", 0, 0, 0], ["Sr", "4i", 0.3101, 0, 0.294], ["Ca", "2c", 0, 0, 0.5], ["Ca", "4i", 0.1717, 0, 0.4242], ["Ca", "4i", 0.3171, 0, 0.9748], ["Ca", "4i", 0.4923, 0, 0.734], ["Pd", "4i", 0.114, 0, 0.8224], ["Pd", "4i", 0.3269, 0, 0.7276]]}}, "values": {"formation_energy_eV_per_atom": -0.38, "energy_above_hull_meV_per_atom": 82, "cohesive_energy_eV_per_atom": 2.98, "band_gap_eV": 0.0, "states_at_fermi_level_per_eV_per_atom": 0.61, "unenhanced_sommerfeld_coefficient_mJ_per_K2_per_mol_of_atoms": 1.44, "density_g_per_cm3": 3.65, "volume_Å3_per_atom": 31.47, "magnetic_order": "none", "dimensions_of_bonding": 3, "is_polar": false, "nearest_neighbours_Å": {"Ca–Pd": 2.9, "Sr–Pd": 3.32}, "neighbours": {"Sr1": "6 Pd (2 at 3.65 and 4 at 4.00 Å), 10 Ca (4 at 3.83, 4 at 3.99 and 2 at 4.40 Å) and 2 Sr at 4.55 Å", "Sr2": "4 Pd (2 at 3.32 and 2 at 3.37 Å) and 9 Ca at 3.64 to 3.98 Å", "Ca1": "2 Pd at 3.37 Å, 6 Ca (4 at 3.70 and 2 at 3.80 Å) and 4 Sr at 3.88 Å [distorted cuboctahedron]", "Ca2": "3 Pd (2 at 2.90 and 1 at 3.25 Å, the nearest two 103° apart), 5 Ca (2 at 3.41, 2 at 3.51 and 1 at 3.80 Å) and 3 Sr (1 at 3.66 and 2 at 3.98 Å)", "Ca3": "4 Pd (1 at 3.05, 2 at 3.06 and 1 at 3.32 Å), 3 Ca (1 at 3.49 and 2 at 3.71 Å) and 5 Sr (2 at 3.64, 1 at 3.88 and 2 at 3.99 Å)", "Ca4": "3 Pd (2 at 3.00 and 1 at 3.11 Å), 5 Ca (1 at 3.49, 2 at 3.51 and 2 at 3.70 Å) and 3 Sr (2 at 3.83 and 1 at 3.90 Å)", "Pd1": "6 Ca at 3.00 to 3.37 Å and 3 Sr (2 at 3.37 and 1 at 3.65 Å)", "Pd2": "5 Ca at 2.90 to 3.25 Å and 4 Sr (2 at 3.32 and 2 at 4.00 Å)"}, "lowest_mixture_of_other_formulas": [{"formula": "Ca7Pd3", "space_group": "Pnma", "share_of_atoms": 0.714, "formation_energy_eV_per_atom": -0.503, "structure_is_by_analogy": true}, {"formula": "Sr7Pd3", "space_group": "Pnma", "share_of_atoms": 0.143, "formation_energy_eV_per_atom": -0.425, "structure_is_by_analogy": true}, {"formula": "Sr4Pd", "space_group": "I4/mmm", "share_of_atoms": 0.143, "formation_energy_eV_per_atom": -0.294, "structure_is_from": "OQMD"}], "energy_above_that_mixture_meV_per_atom": 82}, "notes_on_the_results": {"notes": ["No moments survive from a start with parallel spins."]}, "run_times": {"relaxation_and_ground_state": ["The learned potential PET-MAD, first guess at the structure, which DFT may not use (14 atoms): 9 s on 4 vCPUs (AMD EPYC).", "r²SCAN single point, 2 runs (14 atoms): 15 s (81 k-points, light settings) and 48 s (24 k-points, spin-polarised) on 4 vCPUs (Intel Xeon).", "r²SCAN single point, 2 runs (14 atoms): 14 s (81 k-points, spin-polarised, light settings) and 22 s (225 k-points) on 16 vCPUs (Intel Xeon).", "r²SCAN relaxation (14 atoms, 96 k-points, 5 steps): 21 s on 16 vCPUs (Intel Xeon).", "r²SCAN single point with band energies (14 atoms, 108 k-points, bands at 173 k-points): 38 s on 16 vCPUs (Intel Xeon).", "Together these used 30 vCPU-minutes."]}}